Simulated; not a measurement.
{"material": "monolayer h-BN on Pt(100)", "family": "monolayer boron nitride on conductors", "design": {"channel": "h-BN", "contact": "Pt", "face": "(100)"}, "system": "monolayer h-BN on Pt(100)", "channel": "h-BN", "contact": "Pt", "contact_structure": "fcc", "contact_face": "(100)", "method": "One unstrained sheet on a slab of the contact, relaxed in r²SCAN+rVV10 by our DFT code, with 0.1 eV of Gaussian smearing, from a structure that the learned potential PET-MAD had chosen and relaxed. The free sheet's HSE06 band edges, with spin–orbit shifts from r²SCAN in VASP, are placed by the electrostatic potential at the sheet's innermost atoms. The values are the cells' weighted mean.", "check_against_measurements": {"summary": "Against published spectra on nine clean conductors (graphite, and faces of Cu, Ni, Pt, Ir, Rh and Ru, such as those of Fernandez et al.), the hole barriers were all too low, by 0.49 eV on average. The change from one contact to another was 0.40 eV off (root mean square), against 0.93 for predicting no change, or 0.39 against 0.52 without Ni. Rh counts at the upper of its two bands, and Ru at an upper band that was read by eye from a figure of Brugger et al. (2008). With the value that they state, the change is 1.14 eV off, against 1.44. A tenth measured contact gave no result. The other properties, the metallic compounds and the layered conductors but graphite weren't compared. These figures are from single relaxations, with no second start close to the contact.", "properties": {"hole barrier": {"bar": "missed, with an error in a change of 1.14 eV if Ru counts at its source's own value, against a bar of 0.40 and 1.44 for predicting no change, though the least resolved change rests on the 0.40 eV that its upper band gives", "least_change_taken_as_resolved": "0.4 eV"}}}, "known_limit": "A grown sheet's large moiré, with its tightly and loosely bound regions, isn't represented. Free h-BN's calculated conduction edge lies at Γ and near the vacuum level, so it is probably a diffuse state outside the sheet, which a contact would move. It was shifted rigidly all the same. The barrier to the sheet's own band at K is about 0.5 eV higher. The relaxation finds one minimum, from a learned potential's choice, though the sheet may have both a close one and a distant one.", "limits": "This is an ideal, clean and static contact to an undoped sheet, unlike a metal that is evaporated straight onto one. The free sheet's edges are moved rigidly, which leaves out the contact's screening of the gap and the mixing of their states. Barriers read from transistors can be far lower. Only pure Fe, Co and Ni have spin, and no charge density wave is looked for. The sheet can shift one thin slab's work function by up to about 0.3 eV.", "definitions": "The electron barrier is the sheet's conduction edge less the Fermi level, and the hole barrier the Fermi level less its valence edge. The spacing is between the two facing planes of atoms. The work of separation parts the two without letting either relax.", "free_sheet": {"structure": "honeycomb", "lattice_A": [2.499, 2.499], "ionisation_energy_eV": 6.576, "electron_affinity_eV": 0.955}, "values": {"electron_barrier_eV": 3.824, "hole_barrier_eV": 1.797, "work_function_of_slab_underside_eV": 5.817, "vacuum_level_change_on_adding_sheet_eV": -0.916, "rigid_work_of_separation_J_per_m2": 0.508, "spacing_between_outer_planes_A": 3.17}, "cells": [{"contact_thickness": "5 planes", "contact_strains": [0.0069, -0.0034], "area_A2": 108.2, "weight": 0.5, "values": {"electron_barrier_eV": 3.823, "hole_barrier_eV": 1.798, "work_function_of_slab_underside_eV": 5.811, "vacuum_level_change_on_adding_sheet_eV": -0.911, "rigid_work_of_separation_J_per_m2": 0.506, "spacing_between_outer_planes_A": 3.173}, "largest_force_eV_per_A": 0.017, "structure_from_learned_potential": {"cell_A": [[-9.998, 0.0, 0.0], [3.749, -10.823, 0.0], [0.0, 0.0, 25.134]], "symbols": ["B", "N", "B", "N", "B", "N", "B", "N", "B", "N", "B", "N", "B", "N", "B", "N", "B", "N", "B", "N", "B", "N", "B", "N", "B", "N", "B", "N", "B", "N", "B", "N", "B", "N", "B", "N", "B", "N", "B", "N", "Pt", "Pt", "Pt", "Pt", "Pt", "Pt", "Pt", "Pt", "Pt", "Pt", "Pt", "Pt", "Pt", "Pt", "Pt", "Pt", "Pt", "Pt", "Pt", "Pt", "Pt", "Pt", "Pt", "Pt", "Pt", "Pt", "Pt", "Pt", "Pt", "Pt", "Pt", "Pt", "Pt", "Pt", "Pt", "Pt", "Pt", "Pt", "Pt", "Pt", "Pt", "Pt", "Pt", "Pt", "Pt", "Pt", "Pt", "Pt", "Pt", "Pt", "Pt", "Pt", "Pt", "Pt", "Pt", "Pt", "Pt", "Pt", "Pt", "Pt", "Pt", "Pt", "Pt", "Pt", "Pt", "Pt", "Pt", "Pt", "Pt", "Pt"], "positions_A": [[-9.28, -15.662, 18.116], [-9.28, -14.22, 18.128], [-10.53, -13.498, 18.118], [-10.53, -12.055, 18.131], [-11.779, -11.334, 18.119], [-11.78, -9.891, 18.132], [-13.029, -9.17, 18.12], [-13.03, -7.727, 18.133], [-6.782, -15.664, 18.108], [-6.782, -14.221, 18.12], [-8.032, -13.5, 18.112], [-8.031, -12.056, 18.122], [-9.282, -11.335, 18.116], [-9.281, -9.892, 18.125], [-10.531, -9.17, 18.116], [-10.53, -7.727, 18.124], [-11.78, -7.004, 18.115], [-11.78, -5.562, 18.125], [-4.282, -15.665, 18.116], [-4.281, -14.222, 18.131], [-5.531, -13.5, 18.114], [-5.531, -12.057, 18.129], [-6.781, -11.336, 18.112], [-6.781, -9.892, 18.125], [-8.031, -9.171, 18.11], [-8.031, -7.727, 18.122], [-9.281, -7.006, 18.108], [-9.281, -5.562, 18.119], [-1.782, -15.665, 18.124], [-1.783, -14.222, 18.134], [-3.032, -13.5, 18.122], [-3.033, -12.057, 18.132], [-4.282, -11.336, 18.12], [-4.282, -9.893, 18.132], [-5.532, -9.171, 18.119], [-5.532, -7.728, 18.134], [-6.781, -7.006, 18.118], [-6.781, -5.564, 18.134], [-4.281, -7.006, 18.122], [-4.282, -5.563, 18.134], [0.002, 0.0, 14.796], [-2.322, -1.546, 14.798], [-0.802, -3.867, 14.799], [0.716, -6.188, 14.8], [2.234, -8.506, 14.798], [-6.16, -0.769, 14.801], [-4.642, -3.09, 14.801], [-3.124, -5.41, 14.799], [-1.608, -7.729, 14.797], [-0.091, -10.048, 14.796], [-8.479, -2.317, 14.794], [-6.964, -4.634, 14.794], [-5.447, -6.952, 14.797], [-3.93, -9.271, 14.8], [-5.847, -8.89, 12.878], [1.83, -10.436, 12.878], [-0.402, -1.933, 12.878], [1.116, -4.252, 12.878], [-7.364, -6.571, 12.878], [-2.009, -9.663, 12.878], [-4.24, -1.16, 12.878], [-2.723, -3.479, 12.878], [-1.205, -5.798, 12.878], [0.312, -8.117, 12.878], [-8.078, -0.386, 12.878], [-6.561, -2.706, 12.878], [-5.044, -5.025, 12.878], [-3.526, -7.344, 12.878], [-5.445, -6.958, 10.9], [2.232, -8.504, 10.9], [0.0, 0.0, 10.9], [-8.48, -2.319, 10.9], [-6.963, -4.638, 10.9], [-1.607, -7.731, 10.9], [-0.089, -10.05, 10.9], [-2.321, -1.546, 10.9], [-0.803, -3.865, 10.9], [0.714, -6.184, 10.9], [-3.928, -9.277, 10.9], [-6.159, -0.773, 10.9], [-4.642, -3.092, 10.9], [-3.124, -5.411, 10.9], [-5.044, -5.025, 8.922], [-7.364, -6.571, 8.922], [-5.847, -8.89, 8.922], [-8.078, -0.386, 8.922], [-6.561, -2.706, 8.922], [-1.205, -5.798, 8.922], [0.312, -8.117, 8.922], [1.83, -10.436, 8.922], [-0.402, -1.933, 8.922], [1.116, -4.252, 8.922], [-3.526, -7.344, 8.922], [-2.009, -9.663, 8.922], [-4.24, -1.16, 8.922], [-2.723, -3.479, 8.922], [-4.642, -3.092, 7.0], [-6.963, -4.638, 7.0], [-5.445, -6.958, 7.0], [-3.928, -9.277, 7.0], [-6.159, -0.773, 7.0], [-0.803, -3.865, 7.0], [0.714, -6.184, 7.0], [2.232, -8.504, 7.0], [0.0, 0.0, 7.0], [-8.48, -2.319, 7.0], [-3.124, -5.411, 7.0], [-1.607, -7.731, 7.0], [-0.089, -10.05, 7.0], [-2.321, -1.546, 7.0]]}, "structure_after_dft": {"cell_A": [[-9.998, 0.0, 0.0], [3.749, -10.823, 0.0], [0.0, 0.0, 25.134]], "symbols": ["B", "N", "B", "N", "B", "N", "B", "N", "B", "N", "B", "N", "B", "N", "B", "N", "B", "N", "B", "N", "B", "N", "B", "N", "B", "N", "B", "N", "B", "N", "B", "N", "B", "N", "B", "N", "B", "N", "B", "N", "Pt", "Pt", "Pt", "Pt", "Pt", "Pt", "Pt", "Pt", "Pt", "Pt", "Pt", "Pt", "Pt", "Pt", "Pt", "Pt", "Pt", "Pt", "Pt", "Pt", "Pt", "Pt", "Pt", "Pt", "Pt", "Pt", "Pt", "Pt", "Pt", "Pt", "Pt", "Pt", "Pt", "Pt", "Pt", "Pt", "Pt", "Pt", "Pt", "Pt", "Pt", "Pt", "Pt", "Pt", "Pt", "Pt", "Pt", "Pt", "Pt", "Pt", "Pt", "Pt", "Pt", "Pt", "Pt", "Pt", "Pt", "Pt", "Pt", "Pt", "Pt", "Pt", "Pt", "Pt", "Pt", "Pt", "Pt", "Pt", "Pt", "Pt"], "positions_A": [[-9.278, -15.662, 18.022], [-9.278, -14.22, 18.032], [-10.527, -13.497, 18.026], [-10.528, -12.055, 18.041], [-11.776, -11.333, 18.027], [-11.778, -9.89, 18.046], [-13.026, -9.168, 18.027], [-13.028, -7.726, 18.048], [-6.781, -15.665, 17.97], [-6.779, -14.221, 17.962], [-8.031, -13.5, 17.978], [-8.03, -12.056, 17.972], [-9.281, -11.335, 17.992], [-9.279, -9.891, 17.99], [-10.53, -9.17, 18.006], [-10.528, -7.727, 18.007], [-11.779, -7.004, 18.016], [-11.778, -5.562, 18.021], [-4.279, -15.663, 17.972], [-4.279, -14.22, 17.994], [-5.528, -13.498, 17.963], [-5.528, -12.056, 17.984], [-6.778, -11.334, 17.96], [-6.778, -9.891, 17.978], [-8.029, -9.171, 17.963], [-8.028, -7.727, 17.972], [-9.28, -7.007, 17.966], [-9.278, -5.562, 17.965], [-1.779, -15.663, 18.019], [-1.78, -14.22, 18.033], [-3.029, -13.498, 18.009], [-3.03, -12.055, 18.022], [-4.279, -11.334, 17.998], [-4.279, -9.891, 18.014], [-5.529, -9.169, 17.99], [-5.529, -7.726, 18.009], [-6.778, -7.004, 17.982], [-6.778, -5.561, 18.003], [-4.278, -7.004, 18.025], [-4.28, -5.561, 18.043], [-0.002, -0.001, 14.823], [-2.324, -1.546, 14.833], [-0.805, -3.866, 14.834], [0.712, -6.186, 14.831], [2.23, -8.505, 14.827], [-6.156, -0.772, 14.831], [-4.64, -3.09, 14.83], [-3.124, -5.409, 14.829], [-1.609, -7.728, 14.829], [-0.092, -10.048, 14.83], [-8.481, -2.32, 14.822], [-6.961, -4.64, 14.824], [-5.442, -6.959, 14.827], [-3.924, -9.277, 14.83], [-5.847, -8.89, 12.91], [1.83, -10.436, 12.91], [-0.402, -1.933, 12.91], [1.116, -4.252, 12.91], [-7.364, -6.571, 12.91], [-2.009, -9.663, 12.91], [-4.24, -1.16, 12.91], [-2.723, -3.479, 12.91], [-1.205, -5.798, 12.91], [0.312, -8.117, 12.91], [-8.078, -0.386, 12.91], [-6.561, -2.706, 12.91], [-5.044, -5.025, 12.91], [-3.526, -7.344, 12.91], [-5.445, -6.958, 10.966], [2.232, -8.504, 10.966], [0.0, 0.0, 10.966], [-8.48, -2.319, 10.966], [-6.963, -4.638, 10.966], [-1.607, -7.731, 10.966], [-0.089, -10.05, 10.966], [-2.321, -1.546, 10.966], [-0.803, -3.865, 10.966], [0.714, -6.184, 10.966], [-3.928, -9.277, 10.966], [-6.159, -0.773, 10.966], [-4.642, -3.092, 10.966], [-3.124, -5.411, 10.966], [-5.044, -5.025, 9.02], [-7.364, -6.571, 9.02], [-5.847, -8.89, 9.02], [-8.078, -0.386, 9.02], [-6.561, -2.706, 9.02], [-1.205, -5.798, 9.02], [0.312, -8.117, 9.02], [1.83, -10.436, 9.02], [-0.402, -1.933, 9.02], [1.116, -4.252, 9.02], [-3.526, -7.344, 9.02], [-2.009, -9.663, 9.02], [-4.24, -1.16, 9.02], [-2.723, -3.479, 9.02], [-4.642, -3.092, 7.109], [-6.963, -4.638, 7.109], [-5.445, -6.958, 7.109], [-3.928, -9.277, 7.109], [-6.159, -0.773, 7.109], [-0.803, -3.865, 7.109], [0.714, -6.184, 7.109], [2.232, -8.504, 7.109], [0.0, 0.0, 7.109], [-8.48, -2.319, 7.109], [-3.124, -5.411, 7.109], [-1.607, -7.731, 7.109], [-0.089, -10.05, 7.109], [-2.321, -1.546, 7.109]]}}, {"contact_thickness": "6 planes", "contact_strains": [0.0069, -0.0034], "area_A2": 108.2, "weight": 0.5, "values": {"electron_barrier_eV": 3.826, "hole_barrier_eV": 1.795, "work_function_of_slab_underside_eV": 5.824, "vacuum_level_change_on_adding_sheet_eV": -0.921, "rigid_work_of_separation_J_per_m2": 0.509, "spacing_between_outer_planes_A": 3.168}, "largest_force_eV_per_A": 0.023, "structure_from_learned_potential": {"cell_A": [[-9.998, 0.0, 0.0], [3.749, -10.823, 0.0], [0.0, 0.0, 27.124]], "symbols": ["B", "N", "B", "N", "B", "N", "B", "N", "B", "N", "B", "N", "B", "N", "B", "N", "B", "N", "B", "N", "B", "N", "B", "N", "B", "N", "B", "N", "B", "N", "B", "N", "B", "N", "B", "N", "B", "N", "B", "N", "Pt", "Pt", "Pt", "Pt", "Pt", "Pt", "Pt", "Pt", "Pt", "Pt", "Pt", "Pt", "Pt", "Pt", "Pt", "Pt", "Pt", "Pt", "Pt", "Pt", "Pt", "Pt", "Pt", "Pt", "Pt", "Pt", "Pt", "Pt", "Pt", "Pt", "Pt", "Pt", "Pt", "Pt", "Pt", "Pt", "Pt", "Pt", "Pt", "Pt", "Pt", "Pt", "Pt", "Pt", "Pt", "Pt", "Pt", "Pt", "Pt", "Pt", "Pt", "Pt", "Pt", "Pt", "Pt", "Pt", "Pt", "Pt", "Pt", "Pt", "Pt", "Pt", "Pt", "Pt", "Pt", "Pt", "Pt", "Pt", "Pt", "Pt", "Pt", "Pt", "Pt", "Pt", "Pt", "Pt", "Pt", "Pt", "Pt", "Pt", "Pt", "Pt", "Pt", "Pt"], "positions_A": [[-9.28, -15.659, 20.104], [-9.28, -14.217, 20.116], [-10.529, -13.495, 20.107], [-10.53, -12.052, 20.119], [-11.778, -11.331, 20.107], [-11.78, -9.888, 20.12], [-13.028, -9.167, 20.108], [-13.03, -7.724, 20.121], [-6.782, -15.661, 20.097], [-6.781, -14.218, 20.11], [-8.032, -13.497, 20.102], [-8.031, -12.053, 20.112], [-9.281, -11.332, 20.105], [-9.28, -9.889, 20.113], [-10.53, -9.167, 20.103], [-10.53, -7.724, 20.111], [-11.78, -7.001, 20.102], [-11.78, -5.559, 20.112], [-4.281, -15.662, 20.104], [-4.281, -14.218, 20.118], [-5.531, -13.497, 20.102], [-5.53, -12.054, 20.116], [-6.781, -11.332, 20.101], [-6.78, -9.889, 20.113], [-8.031, -9.168, 20.098], [-8.03, -7.724, 20.11], [-9.281, -7.003, 20.096], [-9.28, -5.559, 20.108], [-1.781, -15.662, 20.113], [-1.783, -14.218, 20.124], [-3.031, -13.497, 20.11], [-3.032, -12.054, 20.12], [-4.281, -11.333, 20.108], [-4.282, -9.89, 20.121], [-5.531, -9.168, 20.107], [-5.531, -7.725, 20.122], [-6.781, -7.003, 20.106], [-6.78, -5.56, 20.121], [-4.28, -7.003, 20.111], [-4.282, -5.56, 20.123], [0.003, 0.001, 16.786], [-2.321, -1.546, 16.788], [-0.802, -3.867, 16.789], [0.716, -6.188, 16.79], [2.234, -8.505, 16.789], [-6.159, -0.769, 16.791], [-4.641, -3.09, 16.791], [-3.122, -5.41, 16.79], [-1.607, -7.729, 16.788], [-0.09, -10.048, 16.787], [-8.479, -2.316, 16.785], [-6.964, -4.633, 16.785], [-5.447, -6.951, 16.787], [-3.929, -9.271, 16.79], [-5.847, -8.89, 14.87], [1.83, -10.436, 14.87], [-0.402, -1.933, 14.87], [1.116, -4.252, 14.87], [-7.364, -6.571, 14.87], [-2.009, -9.663, 14.87], [-4.24, -1.16, 14.87], [-2.723, -3.479, 14.87], [-1.205, -5.798, 14.87], [0.312, -8.117, 14.87], [-8.078, -0.386, 14.87], [-6.561, -2.706, 14.87], [-5.044, -5.025, 14.87], [-3.526, -7.344, 14.87], [-5.445, -6.958, 12.888], [2.232, -8.504, 12.888], [0.0, 0.0, 12.888], [-8.48, -2.319, 12.888], [-6.963, -4.638, 12.888], [-1.607, -7.731, 12.888], [-0.089, -10.05, 12.888], [-2.321, -1.546, 12.888], [-0.803, -3.865, 12.888], [0.714, -6.184, 12.888], [-3.928, -9.277, 12.888], [-6.159, -0.773, 12.888], [-4.642, -3.092, 12.888], [-3.124, -5.411, 12.888], [-5.044, -5.025, 10.903], [-7.364, -6.571, 10.903], [-5.847, -8.89, 10.903], [-8.078, -0.386, 10.903], [-6.561, -2.706, 10.903], [-1.205, -5.798, 10.903], [0.312, -8.117, 10.903], [1.83, -10.436, 10.903], [-0.402, -1.933, 10.903], [1.116, -4.252, 10.903], [-3.526, -7.344, 10.903], [-2.009, -9.663, 10.903], [-4.24, -1.16, 10.903], [-2.723, -3.479, 10.903], [-4.642, -3.092, 8.92], [-6.963, -4.638, 8.92], [-5.445, -6.958, 8.92], [-3.928, -9.277, 8.92], [-6.159, -0.773, 8.92], [-0.803, -3.865, 8.92], [0.714, -6.184, 8.92], [2.232, -8.504, 8.92], [0.0, 0.0, 8.92], [-8.48, -2.319, 8.92], [-3.124, -5.411, 8.92], [-1.607, -7.731, 8.92], [-0.089, -10.05, 8.92], [-2.321, -1.546, 8.92], [-4.24, -1.16, 7.0], [-6.561, -2.706, 7.0], [-5.044, -5.025, 7.0], [-3.526, -7.344, 7.0], [-2.009, -9.663, 7.0], [-0.402, -1.933, 7.0], [1.116, -4.252, 7.0], [-7.364, -6.571, 7.0], [-5.847, -8.89, 7.0], [-8.078, -0.386, 7.0], [-2.723, -3.479, 7.0], [-1.205, -5.798, 7.0], [0.312, -8.117, 7.0], [1.83, -10.436, 7.0]]}, "structure_after_dft": {"cell_A": [[-9.998, 0.0, 0.0], [3.749, -10.823, 0.0], [0.0, 0.0, 27.124]], "symbols": ["B", "N", "B", "N", "B", "N", "B", "N", "B", "N", "B", "N", "B", "N", "B", "N", "B", "N", "B", "N", "B", "N", "B", "N", "B", "N", "B", "N", "B", "N", "B", "N", "B", "N", "B", "N", "B", "N", "B", "N", "Pt", "Pt", "Pt", "Pt", "Pt", "Pt", "Pt", "Pt", "Pt", "Pt", "Pt", "Pt", "Pt", "Pt", "Pt", "Pt", "Pt", "Pt", "Pt", "Pt", "Pt", "Pt", "Pt", "Pt", "Pt", "Pt", "Pt", "Pt", "Pt", "Pt", "Pt", "Pt", "Pt", "Pt", "Pt", "Pt", "Pt", "Pt", "Pt", "Pt", "Pt", "Pt", "Pt", "Pt", "Pt", "Pt", "Pt", "Pt", "Pt", "Pt", "Pt", "Pt", "Pt", "Pt", "Pt", "Pt", "Pt", "Pt", "Pt", "Pt", "Pt", "Pt", "Pt", "Pt", "Pt", "Pt", "Pt", "Pt", "Pt", "Pt", "Pt", "Pt", "Pt", "Pt", "Pt", "Pt", "Pt", "Pt", "Pt", "Pt", "Pt", "Pt", "Pt", "Pt"], "positions_A": [[-9.278, -15.66, 19.992], [-9.278, -14.217, 20.002], [-10.526, -13.495, 19.995], [-10.527, -12.052, 20.011], [-11.775, -11.33, 19.996], [-11.777, -9.888, 20.016], [-13.025, -9.166, 19.996], [-13.027, -7.723, 20.017], [-6.78, -15.662, 19.94], [-6.778, -14.218, 19.932], [-8.031, -13.497, 19.947], [-8.029, -12.054, 19.941], [-9.28, -11.332, 19.961], [-9.278, -9.889, 19.96], [-10.529, -9.167, 19.976], [-10.528, -7.724, 19.977], [-11.778, -7.002, 19.986], [-11.777, -5.559, 19.991], [-4.278, -15.66, 19.943], [-4.278, -14.217, 19.964], [-5.527, -13.496, 19.933], [-5.528, -12.053, 19.954], [-6.778, -11.332, 19.93], [-6.777, -9.888, 19.949], [-8.028, -9.168, 19.934], [-8.027, -7.724, 19.943], [-9.279, -7.004, 19.936], [-9.277, -5.56, 19.935], [-1.778, -15.66, 19.988], [-1.779, -14.217, 20.002], [-3.028, -13.496, 19.978], [-3.029, -12.052, 19.99], [-4.278, -11.331, 19.967], [-4.278, -9.888, 19.982], [-5.528, -9.166, 19.96], [-5.528, -7.723, 19.978], [-6.777, -7.001, 19.952], [-6.778, -5.559, 19.973], [-4.277, -7.001, 19.994], [-4.279, -5.559, 20.012], [-0.001, -0.001, 16.797], [-2.323, -1.546, 16.807], [-0.805, -3.866, 16.808], [0.712, -6.186, 16.805], [2.229, -8.505, 16.8], [-6.155, -0.773, 16.805], [-4.639, -3.09, 16.804], [-3.124, -5.408, 16.803], [-1.609, -7.728, 16.802], [-0.092, -10.048, 16.804], [-8.481, -2.32, 16.795], [-6.961, -4.64, 16.797], [-5.442, -6.959, 16.801], [-3.923, -9.278, 16.804], [-5.847, -8.89, 14.884], [1.83, -10.436, 14.884], [-0.402, -1.933, 14.884], [1.116, -4.252, 14.884], [-7.364, -6.571, 14.884], [-2.009, -9.663, 14.884], [-4.24, -1.16, 14.884], [-2.723, -3.479, 14.884], [-1.205, -5.798, 14.884], [0.312, -8.117, 14.884], [-8.078, -0.386, 14.884], [-6.561, -2.706, 14.884], [-5.044, -5.025, 14.884], [-3.526, -7.344, 14.884], [-5.445, -6.958, 12.936], [2.232, -8.504, 12.936], [0.0, 0.0, 12.936], [-8.48, -2.319, 12.936], [-6.963, -4.638, 12.936], [-1.607, -7.731, 12.936], [-0.089, -10.05, 12.936], [-2.321, -1.546, 12.936], [-0.803, -3.865, 12.936], [0.714, -6.184, 12.936], [-3.928, -9.277, 12.936], [-6.159, -0.773, 12.936], [-4.642, -3.092, 12.936], [-3.124, -5.411, 12.936], [-5.044, -5.025, 10.981], [-7.364, -6.571, 10.981], [-5.847, -8.89, 10.981], [-8.078, -0.386, 10.981], [-6.561, -2.706, 10.981], [-1.205, -5.798, 10.981], [0.312, -8.117, 10.981], [1.83, -10.436, 10.981], [-0.402, -1.933, 10.981], [1.116, -4.252, 10.981], [-3.526, -7.344, 10.981], [-2.009, -9.663, 10.981], [-4.24, -1.16, 10.981], [-2.723, -3.479, 10.981], [-4.642, -3.092, 9.031], [-6.963, -4.638, 9.031], [-5.445, -6.958, 9.031], [-3.928, -9.277, 9.031], [-6.159, -0.773, 9.031], [-0.803, -3.865, 9.031], [0.714, -6.184, 9.031], [2.232, -8.504, 9.031], [0.0, 0.0, 9.031], [-8.48, -2.319, 9.031], [-3.124, -5.411, 9.031], [-1.607, -7.731, 9.031], [-0.089, -10.05, 9.031], [-2.321, -1.546, 9.031], [-4.24, -1.16, 7.122], [-6.561, -2.706, 7.122], [-5.044, -5.025, 7.122], [-3.526, -7.344, 7.122], [-2.009, -9.663, 7.122], [-0.402, -1.933, 7.122], [1.116, -4.252, 7.122], [-7.364, -6.571, 7.122], [-5.847, -8.89, 7.122], [-8.078, -0.386, 7.122], [-2.723, -3.479, 7.122], [-1.205, -5.798, 7.122], [0.312, -8.117, 7.122], [1.83, -10.436, 7.122]]}}], "run_times": ["starting structure from the learned potential PET-MAD, 2 runs (110 to 124 atoms): 44 to 50 s each on 16 vCPUs (AMD EPYC, Intel Xeon).", "r²SCAN+rVV10 relaxation in our DFT code, 2 runs (110 to 124 atoms): 283 to 329 s each on 60 vCPUs (AMD EPYC).", "r²SCAN+rVV10 single point in our DFT code, 2 runs (110 to 124 atoms): 202 to 279 s each on 60 vCPUs (AMD EPYC).", "r²SCAN+rVV10 single points on the whole and its two parts in our DFT code, 2 runs (110 to 124 atoms): 157 to 231 s each on 60 vCPUs (AMD EPYC)."]}